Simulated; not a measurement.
{"formula": "GaN", "space_group": "P6_3mc", "property": "a dopant's or impurity's charge states, levels and formation energy", "of": {"defect": "Ti on Ga's site"}, "series": ["Guests on Ga's site in GaN (P6_3mc)", "Ti on Ga's site in different crystals"], "results": {"r²SCAN": {"method": {"name": "r²SCAN supercell at one k-point, searched from several starting structures in PBEsol, corrected for its size, and set against HSE06's band edges, with the energies of the states that are stable or nearly so from a larger supercell of 140 atoms", "program": "VASP 6.6.1 for the supercells and the alignment of the band edges, and our DFT code for the host's permittivities, gap in HSE06 and competing phases, with our own scripts for the search, the relaxations and the size correction", "known_error": "As it's run here, against 45 measured levels of 3d metals on a site (19 in Si or Ge), this method was 0.21 eV off on average, or 17% of the gap (101% at worst), and mostly too high, where guessing mid-gap is 24% off. Any that it didn't find in the gap (8) count as at its edge. That missed our pass mark, since it often mistook the change from one guest to another. As it's run here, 30 levels of 3d metals were 0.19 eV from measured ones on average, or 22% of their mean depth, and mostly too high. Any that it didn't find in the gap (1) count as at its edge. The tests of the method as it's run here weren't blind: the calculation, and our rules for which values count, were refined after results on those cases had been seen, though nothing was fitted to them. With earlier builds and no larger supercell, a blind test passed our mark on 28 levels of Ti to Cu, nearly all in tetrahedral semiconductors, whose depths were 0.18 eV from measured ones on average (21% of the mean depth), though both in gaps of over 3.5 eV were 0.8 eV too high. Formation energies were checked only for 8 interstitial 3d metals in Si, and were 0.43 eV (16%) from measured ones on average, and mostly too low.", "formation_energies": "They are VASP's, all lowered by 0.07 eV, which is our DFT code's difference from it on single points at a charge of +1, each with its own elements. That is because VASP's PAW files here are lighter."}, "values": {"host_band_gap_in_HSE06_eV": 3.21, "stable_charges": [1, 0], "further_charges_may_be_stable": true, "transition_levels": [{"charges": "+1/0", "rests_on": "the carrier's orbital in the distorted cell without it, which avoids self-interaction", "above_valence_band_eV": 2.93, "below_conduction_band_eV": 0.29, "kind": "electron localised at the defect"}], "formation_energy_with_fermi_level_at_valence_band_top_eV": {"+1": -1.19, "0": 1.74}, "formation_energy_with_fermi_level_in_mid_gap_eV": 0.42, "growth_for_these_energies": {"favours_the_defect": "most", "chemical_potentials_from_elements_at_0_K_eV": {"Ti": -2.6, "Ga": 0.0}, "in_equilibrium_with": ["solid TiN from the Materials Project"]}, "unpaired_electrons": {"+1": 0, "0": 1}, "capture_of_a_carrier": {"charge_before": 0, "captures": "hole", "zero_phonon_line_eV": 2.93, "relaxation_energy_eV": 0.56, "mean_phonon_energy_meV": 79, "huang_rhys_factor": 7.1, "classical_barrier_to_nonradiative_capture_eV": 2.49, "emission_peak_if_radiative_eV": 2.37, "emission_width_at_300_K_eV": 0.52}}, "bader_charges": {"method": "Bader's partition of r²SCAN's density in our DFT code, on VASP's structures and spins, in units of e. They are usually much smaller than formal charges.", "by_the_cell's_charge": {"+1": {"guest": 2.06, "atom_that_it_replaces": 1.67, "nearest_neighbours": [{"element": "N", "count": 4, "mean_charge": -1.64, "in_the_perfect_crystal": -1.67}]}}}, "second_code": {"method": "Our DFT code repeated the stable states in r²SCAN as single points on VASP's structures and spins, with its own PAW files and its own energies of the elements. It then searched each for a lower electronic state, with the spin free and the atoms held. The structures, the band edges, any change in a larger supercell and any hydrogen-like estimate are taken from the first calculation, so those aren't checked. For a localised carrier only the closed shell at its structure was repeated, since its energy is taken from that.", "levels_above_valence_band": {"(+1/0)": {"VASP_eV": 2.93, "dft_eV": 2.93, "difference_as_percent_of_the_gap": 0.2}}, "formation_energy_from_the_elements_in_mid_gap": {"VASP_eV": -2.11, "dft_eV": -2.18, "difference_as_percent": -3.5}, "search_by_charge": {"+1": "It found no state more than 0.05 eV lower."}}}, "HSE06": {"method": {"name": "HSE06 supercell at one k-point, with the atoms relaxed from where r²SCAN left them after a search in PBEsol, and corrected for its size, with r²SCAN's changes of energy in a larger supercell of 140 atoms", "program": "Our DFT code, after the semilocal runs in VASP 6.6.1, with our own scripts for the search, the relaxations and the size correction", "known_error": "As it's run here, against 45 measured levels of 3d metals on a site (19 in Si or Ge), this method was 0.18 eV off on average, or 16% of the gap (101% at worst), where guessing mid-gap is 24% off. Any that it didn't find in the gap (7) count as at its edge. That missed our pass mark, since it often mistook the change from one guest to another. As it's run here, 30 levels of 3d metals were 0.18 eV from measured ones on average, or 21% of their mean depth. Any that it didn't find in the gap (5) count as at its edge. The tests of the method as it's run here weren't blind: the calculation, and our rules for which values count, were refined after results on those cases had been seen, though nothing was fitted to them."}, "values": {"host_band_gap_eV": 3.21, "stable_charges": [1, 0], "further_charges_may_be_stable": true, "transition_levels": [{"charges": "+1/0", "above_valence_band_eV": 3.0, "below_conduction_band_eV": 0.22}], "capture_of_a_carrier": {"charge_before": 0, "captures": "hole", "zero_phonon_line_eV": 3.0, "relaxation_energy_eV": 0.67, "mean_phonon_energy_meV": 81, "huang_rhys_factor": 8.3, "classical_barrier_to_nonradiative_capture_eV": 2.02, "emission_peak_if_radiative_eV": 2.33, "emission_width_at_300_K_eV": 0.57}}}, "DD-RSH-CAM": {"method": {"name": "DD-RSH-CAM supercell at one k-point, with the atoms relaxed from where r²SCAN left them after a search in PBEsol, and corrected for its size, with r²SCAN's changes of energy in a larger supercell of 140 atoms", "program": "Our DFT code, after the semilocal runs in VASP 6.6.1, with our own scripts for the search, the relaxations and the size correction", "known_error": "As it's run here, against 42 measured levels of 3d metals on a site (19 in Si or Ge), this method was 0.23 eV off on average, or 19% of the gap (89% at worst), where guessing mid-gap is 24% off. Any that it didn't find in the gap (7) count as at its edge. That missed our pass mark, since it often mistook the change from one guest to another. It gave no value for 3 more. As it's run here, 27 levels of 3d metals were 0.44 eV from measured ones on average, or 51% of their mean depth. We count that as a miss. Any that it didn't find in the gap (7) count as at its edge. It gave no value for 3 more, which may be the harder ones. The tests of the method as it's run here weren't blind: the calculation, and our rules for which values count, were refined after results on those cases had been seen, though nothing was fitted to them."}, "values": {"host_band_gap_eV": 3.63, "stable_charges": [1, 0], "further_charges_may_be_stable": true, "transition_levels": [{"charges": "+1/0", "above_valence_band_eV": 3.26, "below_conduction_band_eV": 0.37}], "capture_of_a_carrier": {"charge_before": 0, "captures": "hole", "zero_phonon_line_eV": 3.26, "relaxation_energy_eV": 0.72, "mean_phonon_energy_meV": 82, "huang_rhys_factor": 8.8, "classical_barrier_to_nonradiative_capture_eV": 2.22, "emission_peak_if_radiative_eV": 2.54, "emission_width_at_300_K_eV": 0.6}}}}, "agreement": "The functionals r²SCAN, HSE06 and DD-RSH-CAM agree that this defect can turn positive (a donor level), and that it is stable at a charge of +1 and 0. A level counts here however deep it is, and needn't dope the crystal. Further charges may be stable in each. The one level that can be compared is (+1/0): r²SCAN, HSE06 and DD-RSH-CAM put it 91%, 93% and 90% of the way up their gaps, and differ by 3% of the gap. These results aren't independent: the hybrids start from r²SCAN's structures and spins, or from each other's, and try no other charge, and r²SCAN takes HSE06's band edges.", "formation_energy_from_the_elements_in_mid_gap": {"about": "The guest comes from its element at 0 K, and any atom that it replaces returns to its own, so no compound limits their chemical potentials. The Fermi level is in the middle of HSE06's gap, and each method has its own lowest charge there. The elements have r²SCAN's structures and magnetic orders in each method, but for weak moments and moves worth under 0.05 eV, and any change that r²SCAN found in a larger supercell is added in each. Unless it's noted otherwise, the r²SCAN and rev-vdW-DF2 values are VASP's, shifted by our DFT code's difference from it on single points in r²SCAN. The HSE06 value comes from the same code and supercells as its levels, with no dispersion forces. The rev-vdW-DF2 value comes from single points in VASP on r²SCAN's structures and spins, at each charge within 0.5 eV of the lowest in r²SCAN. HSE06's and rev-vdW-DF2's formation energies haven't been checked against measurements. HSE06's value rests on elemental Ti, and a hybrid is poorly suited to a metal with partly filled d bands.", "r²SCAN": {"program": "VASP, shifted towards our DFT code", "charge": 1, "energy_eV": -2.18}, "HSE06": {"program": "our DFT code", "charge": 1, "energy_eV": -2.22, "by_charge_with_fermi_level_at_valence_band_top_eV": {"+1": -3.82, "0": -0.83}}, "rev-vdW-DF2": {"program": "VASP, shifted towards our DFT code", "charge": 1, "energy_eV": -2.02}, "agreement": {"on_the_sign": "they agree", "spread_eV": 0.2, "spread_as_percent_of_the_mean_size": 9}}, "explaining_quantities": {"about": "These are for the first supercell, and the charges that came out stable, except those whose energy is only an estimate. Each functional relaxes from the last one's structure, and stops once it's predicted to gain under 8 meV more (16 in r²SCAN, after its first step), so distances may be a few hundredths of an Å off its own minimum, or still the last one's. One k-point can split bonds that should be equal, by as much as 6% for a soft centre in a narrow gap, and so a splitting of that size doesn't show a real distortion. A guest's move off its site may be false too. Orbitals are Kohn–Sham ones at the supercell's one k-point, which misses the band edges, and count from that functional's own valence-band top with no correction for the cell's charge, so they aren't transition levels. The nearest atoms needn't all be bonded.", "host_band_edges_on_r²SCAN's_structure_with_the_mean_potentials_aligned": {"r²SCAN": {"valence_band_top_eV": 0.0, "conduction_band_bottom_eV": 2.33}, "HSE06": {"valence_band_top_eV": -0.56, "conduction_band_bottom_eV": 2.65}}, "host_static_permittivity_in_r²SCAN_principal_values": [9.6, 9.6, 10.6], "r²SCAN": {"moments_and_shares": "within VASP's atomic spheres", "nearest_atoms_of_the_replaced_atom_Å": {"N": [1.95, 1.95, 1.95, 1.95]}, "by_charge": {"+1": {"nearest_atoms_Å": {"N": [1.94, 1.94, 1.94, 1.94]}, "guest_off_its_site_Å": 0.03, "largest_move_of_a_host_atom_Å": 0.04, "the_cell's_moment_μB": 0, "highest_filled_orbital": {"eV": -0.24, "percent_on_the_guest": 0}, "lowest_empty_orbital": {"eV": 2.87, "percent_on_the_guest": 81}}, "0": {"nearest_atoms_Å": {"N": [1.97, 1.99, 2.0, 2.03]}, "guest_off_its_site_Å": 0.07, "largest_move_of_a_host_atom_Å": 0.07, "percent_of_the_trapped_carrier_on_the_guest": 85}}}, "HSE06": {"moments_and_shares": "Hirshfeld's and Voronoi's, in our DFT code", "nearest_atoms_of_the_replaced_atom_Å": {"N": [1.95, 1.95, 1.95, 1.95]}, "by_charge": {"+1": {"nearest_atoms_Å": {"N": [1.91, 1.91, 1.92, 1.92]}, "guest_off_its_site_Å": 0.03, "largest_move_of_a_host_atom_Å": 0.06, "the_cell's_moment_μB": 0, "highest_filled_orbital": {"eV": -0.28, "percent_on_the_guest": 0}, "lowest_empty_orbital": {"eV": 4.05, "percent_on_the_guest": 55}}, "0": {"nearest_atoms_Å": {"N": [1.97, 2.0, 2.01, 2.04]}, "guest_off_its_site_Å": 0.07, "largest_move_of_a_host_atom_Å": 0.08, "the_cell's_moment_μB": 1, "moment_on_the_guest_μB": 0.84, "highest_filled_orbital": {"eV": 2.3, "percent_on_the_guest": 73}, "lowest_empty_orbital": {"eV": 4.26, "percent_on_the_guest": 2}}}}, "DD-RSH-CAM": {"moments_and_shares": "Hirshfeld's and Voronoi's, in our DFT code", "nearest_atoms_of_the_replaced_atom_Å": {"N": [1.95, 1.95, 1.95, 1.95]}, "by_charge": {"+1": {"nearest_atoms_Å": {"N": [1.9, 1.9, 1.91, 1.91]}, "guest_off_its_site_Å": 0.02, "largest_move_of_a_host_atom_Å": 0.06, "the_cell's_moment_μB": 0, "highest_filled_orbital": {"eV": -0.29, "percent_on_the_guest": 0}, "lowest_empty_orbital": {"eV": 4.68, "percent_on_the_guest": 5}}, "0": {"nearest_atoms_Å": {"N": [1.97, 2.0, 2.0, 2.04]}, "guest_off_its_site_Å": 0.06, "largest_move_of_a_host_atom_Å": 0.07, "the_cell's_moment_μB": 1, "moment_on_the_guest_μB": 0.86, "highest_filled_orbital": {"eV": 1.8, "percent_on_the_guest": 71}, "lowest_empty_orbital": {"eV": 4.79, "percent_on_the_guest": 1}}}}}, "structure": {"host": {"relaxed_in": "r²SCAN", "relaxed_by": "our DFT code", "cell": {"a": 3.184, "c": 5.184}, "sites": [["Ga", "2b", "1/3", "2/3", 0], ["N", "2b", "1/3", "2/3", 0.3768]], "starting_structure": "a calculated one from the Materials Project"}, "defect_in_r²SCAN": {"supercell_vectors_Å": [[9.552, 0.0, 0.0], [4.776, 8.272, 0.0], [0.0, 0.0, 10.369]], "the_16_nearest_atoms_from_the_guest_by_charge_Å": {"+1": [["N", -1.59, -0.92, -0.61], ["N", 1.6, -0.91, -0.61], ["N", 0.01, 1.84, -0.61], ["N", 0.0, 0.0, 1.94], ["Ga", 0.0, 1.85, -2.6], ["Ga", 1.6, -0.92, -2.6], ["Ga", -1.6, -0.92, -2.6], ["N", 0.0, 0.0, -3.2], ["Ga", -3.21, 0.02, 0.04], ["Ga", -1.59, -2.78, 0.04], ["Ga", -1.61, 2.78, 0.04], ["Ga", 1.6, -2.78, 0.04], ["Ga", 3.22, 0.02, 0.04], ["Ga", 1.62, 2.78, 0.04], ["Ga", 1.62, -0.93, 2.63], ["Ga", 0.0, 1.86, 2.63]], "0": [["N", -1.63, -0.94, -0.58], ["N", 1.67, -0.9, -0.6], ["N", 0.05, 1.9, -0.6], ["N", 0.01, 0.0, 2.03], ["Ga", -1.58, -0.91, -2.54], ["N", 0.02, 0.01, -3.15], ["Ga", 0.03, 1.87, -2.54], ["Ga", 1.64, -0.91, -2.54], ["Ga", -3.18, 0.02, 0.07], ["Ga", -1.57, -2.76, 0.07], ["Ga", 1.63, -2.73, 0.06], ["Ga", -1.55, 2.78, 0.06], ["Ga", 3.22, 0.02, 0.07], ["Ga", 1.63, 2.78, 0.07], ["Ga", -1.57, -0.91, 2.67], ["Ga", 1.6, -0.9, 2.66]]}}}, "notes": {"on all the methods": ["Charges from +1 to −1 were calculated, in a supercell of 72 atoms whose images lie 9.6 Å apart. There, at one mean-value k-point, away from Γ, VASP relaxed 18 defect structures with PBEsol, and then, with r²SCAN, the best at each charge that the defect held. A relaxation stops, often at its first step in the second functional, once it is predicted to gain under 4 meV more in the first or 8 meV in the second (16 after its first step), and that gain is counted. One that runs out of steps may have up to 50 meV left. The size correction (after Kumagai and Oba) uses a static permittivity of 9.6 to 10.6 by axis. Of the structures in PBEsol, 8 began from random distortions, at charges of +1 and 0. Where PBEsol left other forms near the best there, the lowest few were relaxed in r²SCAN too. That stage found no clearly lower state that is counted.", "Only the nearest neighbours are listed, so longer bonds may be left out.", "Every value leaves out spin–orbit coupling, which in r²SCAN hardly changes the host's gap.", "The host was relaxed with its symmetry kept. On a coarser k-mesh that both codes took, VASP's gap with the supercell's PAW files differs from our DFT code's in HSE06 by −0.009 eV (−0.3%), and in DD-RSH-CAM by −0.003 eV (−0.1%).", "DD-RSH-CAM's share of exact exchange comes from the electronic permittivity in r²SCAN, and wasn't made self-consistent. Fitted to the screening in the random-phase approximation on r²SCAN's bands, its inverse range is 1.44 Å⁻¹.", "The search can still miss a lower structure. In 91 settled defects of a random sample, twelve further random starting structures at each charge that they held lowered the least energy at some Fermi level by over 0.1 eV in 11, in r²SCAN's first supercell. The median of those falls was 0.4 eV (17% of the gap), and the largest 1.9 eV. Counting unstable charges too, 27 of 424 states fell by over 0.1 eV. This record's values include no such further random structures.", "To scale any error here, 0.1 eV is 3.1% of this crystal's gap in HSE06. The tests and other runs of ours that the methods' notes cite mostly used earlier builds of the programs."], "on r²SCAN": ["Aligned by the mean electrostatic potential, HSE06's valence-band top lies 0.56 eV below r²SCAN's, and its conduction-band bottom 0.32 eV above r²SCAN's, whose gap is 2.33 eV with the supercell's settings. Unless it is said below, a deep level stays put while those edges move, so its depth changes by that edge's shift.", "With r²SCAN, VASP also relaxed the states that are stable or nearly so in a larger supercell, of 140 atoms whose images lie 12.2 Å apart, and corrected them likewise. That changed their energies by +0.06 eV at +1, +0.08 eV at 0 and +0.11 eV at 0 with the electron trapped. The results include those changes, while the structures and the relaxation that follows a capture are the first cell's. Any other charge takes the change of the nearest one that was repeated without a trapped carrier. Counting from the valence-band top, the first cell alone gave (+1/0) at 2.88 eV.", "At the level (+1/0) the electron is localised on a single Ti (one with 4 N neighbours). Its energy is taken from the orbital that it fills, in the distorted cell with that orbital empty, since r²SCAN would spread it out, and moves with the conduction-band bottom from r²SCAN to HSE06. It isn't known whether the defect can turn negative, since no starting structure put a second electron into the first one's distortion.", "At a charge of +1, it has 4 N at 1.94 Å, where Ga had 4 N at 1.95 Å. At a charge of 0 the defect has the localised electron. 85% of its orbital is on one Ti. The Ti's 4 bonds to N, of 1.94 Å, lengthen by between 0.03 and 0.09 Å.", "At a charge of 0 the defect can capture a hole from the valence-band top, which frees 2.93 eV. The atoms then move, by 1.0 amu^½ Å in mass-weighted distance, and give 0.56 eV to phonons, so the emission peaks at 2.37 eV. Of that relaxation, 0.18 eV is the correction for the cell's size, mostly for the ions' polarisation beyond it. The motion and its forces are only those within the cell. By the forces that set off that motion, the phonons' mean energy is 79 meV, and so the Huang–Rhys factor is 7.1. That makes the band 0.50 eV wide at half its height in the cold, and 0.52 eV at 300 K. The two states' parabolas cross 2.5 eV up, which is the classical barrier to capture without light. Any error in HSE06's gap passes into these energies. Stiff modes rule the phonons' mean energy, so the Huang–Rhys factor is a lower bound. This isn't the light of a transition within Ti's own d or f shells, which wasn't calculated. In our tests of an earlier version of this method in GaN, emission peaks were 0.15 to 0.9 eV too low, or 4 to 26% of its gap.", "Where Ti has a partly filled d or f shell, its levels are less sure, since r²SCAN misplaces such a shell. At a charge of −1 the extra electrons spread widely from each of the search's usual starting structures that settled in PBEsol, whose conduction band lies too low. So three distorted starting structures were relaxed again at a k-point where that band lies 1.28 eV higher. None gave a settled structure with those electrons localised in the gap. A DX centre isn't ruled out.", "N₂ is taken as no richer than at 1000 K and 1 bar, and all else is at 0 K. With the Fermi level less than 1.19 eV above the valence-band top its energy is below zero, so it would form until it had pushed the Fermi level back.", "HSE06 often makes so wide a gap too narrow, by a few tenths of an eV or, in the widest, by over 2 eV, so levels may lie further from one edge or both than is given, and one just inside the true gap may be missed. The edges' error also passes into the formation energies of charged states, and of those with a shallow or localised carrier.", "The chemical potentials rest on energies at 0 K in r²SCAN, by our DFT code, of the elements, the host and any competing phases, each relaxed within its symmetry and searched for lower magnetic states in small cells. Those phases were picked from lists of known and predicted crystals by earlier calculations and learned potentials' estimates, so one may have been missed. Unmeasured cells that seem to be only the host with a little of the guest weren't counted.", "The formation energy depends only on the difference between the two chemical potentials, and other pairs may give the same."], "on HSE06": ["Our DFT code then relaxed the perfect cell and three of the defect's structures in HSE06, on the same lattice. The perfect cell's atoms hardly moved. The valence-band top and the gap of 3.21 eV are HSE06's by our DFT code for the crystal's own cell, whose atoms were relaxed likewise, but on a k-mesh and with its symmetry kept. That hardly changed the gap.", "At each structure's end our DFT code searched for a lower electronic state, with the net spin free. The atoms were held in that search, so it can miss a state that is lower only once they have moved. For the states that count it found none more than 0.03 eV lower.", "With r²SCAN, VASP also relaxed the states that are stable or nearly so in a larger supercell, of 140 atoms whose images lie 12.2 Å apart, and corrected them likewise. That changed their energies by +0.06 eV at +1 and +0.11 eV at 0. HSE06 wasn't run in that cell, and its energies at those charges are given the same changes. Any other charge takes the change of the nearest one that was repeated without a trapped carrier. Where its own electron is spread and not trapped, that state takes the change of the one without it.", "As the Fermi level rises through the gap, the defect's charge goes from +1 to 0. (+1/0) lies 3.00 eV above the valence-band top and 0.22 eV below the conduction-band bottom. No negative state was found to be stable in the gap (but no starting structure put a second electron into the first one's distortion).", "Counting from the valence-band top, the study from r²SCAN's energies, in the same gap, has (+1/0) at 2.93 eV. That study's energy at a charge of 0 isn't plain r²SCAN's, whose self-interaction tends to spread a carrier. The trapped electron's energy is taken from its orbital, as calculated in the same structure without that carrier.", "At a charge of +1, it has 4 N at 1.91 Å, where Ga had 4 N at 1.95 Å. At a charge of 0, with one unpaired electron and 84% of the atoms' spin on one Ti, it has 4 N at 1.97 to 2.04 Å, where Ga had 4 N at 1.95 Å.", "The defect's own relaxation in HSE06 gained 0.02 eV at +1 and 0.01 eV at 0.", "At a charge of 0 the defect can capture a hole from the valence-band top, which frees 3.00 eV. The atoms then move, by 1.0 amu^½ Å in mass-weighted distance, and give 0.67 eV to phonons, so the emission peaks at 2.33 eV. Of that relaxation, 0.18 eV is the correction for the cell's size, mostly for the ions' polarisation beyond it. The motion and its forces are only those within the cell. By the forces that set off that motion, the phonons' mean energy is 81 meV, and so the Huang–Rhys factor is 8.3. That makes the band 0.55 eV wide at half its height in the cold, and 0.57 eV at 300 K. The two states' parabolas cross 2.0 eV up, which is the classical barrier to capture without light. Any error in HSE06's gap passes into these energies. Stiff modes rule the phonons' mean energy, so the Huang–Rhys factor is a lower bound. This isn't the light of a transition within Ti's own d or f shells, which wasn't calculated. This hybrid's light, as it's calculated here, wasn't checked against measurement.", "Where Ti has a partly filled d or f shell, its levels are less sure, since its starting structures and spins come from semilocal functionals, and a hybrid too can misplace such a shell. At a charge of −1 the extra electrons spread widely from each of the search's usual starting structures that settled in PBEsol, whose conduction band lies too low. So three distorted starting structures were relaxed again at a k-point where that band lies 1.28 eV higher. None gave a settled structure with those electrons localised in the gap. A DX centre isn't ruled out.", "HSE06 often makes so wide a gap too narrow, by a few tenths of an eV or, in the widest, by over 2 eV, so levels may lie further from one edge or both than is given, and one just inside the true gap may be missed."], "on DD-RSH-CAM": ["Our DFT code then relaxed the perfect cell and three of the defect's structures in DD-RSH-CAM, on the same lattice. The perfect cell's atoms hardly moved. The valence-band top and the gap of 3.63 eV are DD-RSH-CAM's by our DFT code for the crystal's own cell, whose atoms were relaxed likewise, but on a k-mesh and with its symmetry kept. That hardly changed the gap. DD-RSH-CAM's share of exact exchange falls from 100% at short range to 18% at long range, which is the inverse of the crystal's electronic permittivity, and is half way between at 0.3 Å.", "At each structure's end our DFT code searched for a lower electronic state, with the net spin free. The atoms were held in that search, so it can miss a state that is lower only once they have moved. For the states that count it found none more than 0.03 eV lower.", "With r²SCAN, VASP also relaxed the states that are stable or nearly so in a larger supercell, of 140 atoms whose images lie 12.2 Å apart, and corrected them likewise. That changed their energies by +0.06 eV at +1 and +0.11 eV at 0. DD-RSH-CAM wasn't run in that cell, and its energies at those charges are given the same changes. Any other charge takes the change of the nearest one that was repeated without a trapped carrier. Where its own electron is spread and not trapped, that state takes the change of the one without it.", "As the Fermi level rises through the gap, the defect's charge goes from +1 to 0. (+1/0) lies 3.26 eV above the valence-band top and 0.37 eV below the conduction-band bottom. No negative state was found to be stable in the gap (but no starting structure put a second electron into the first one's distortion).", "Counting from the valence-band top, the study from r²SCAN's energies, in HSE06's gap of 3.2 eV, has (+1/0) at 2.93 eV. That puts (+1/0) 0.28 eV below HSE06's conduction-band bottom. That study's energy at a charge of 0 isn't plain r²SCAN's, whose self-interaction tends to spread a carrier. The trapped electron's energy is taken from its orbital, as calculated in the same structure without that carrier.", "At a charge of +1, it has 4 N at 1.91 Å, where Ga had 4 N at 1.95 Å. At a charge of 0, with one unpaired electron and 86% of the atoms' spin on one Ti, it has 4 N at 1.97 to 2.04 Å, where Ga had 4 N at 1.95 Å.", "The defect's own relaxation in DD-RSH-CAM gained 0.03 eV at +1 and 0.01 eV at 0.", "At a charge of 0 the defect can capture a hole from the valence-band top, which frees 3.26 eV. The atoms then move, by 1.0 amu^½ Å in mass-weighted distance, and give 0.72 eV to phonons, so the emission peaks at 2.54 eV. Of that relaxation, 0.18 eV is the correction for the cell's size, mostly for the ions' polarisation beyond it. The motion and its forces are only those within the cell. By the forces that set off that motion, the phonons' mean energy is 82 meV, and so the Huang–Rhys factor is 8.8. That makes the band 0.58 eV wide at half its height in the cold, and 0.60 eV at 300 K. The two states' parabolas cross 2.2 eV up, which is the classical barrier to capture without light. Any error in DD-RSH-CAM's gap passes into these energies. Stiff modes rule the phonons' mean energy, so the Huang–Rhys factor is a lower bound. This isn't the light of a transition within Ti's own d or f shells, which wasn't calculated. This hybrid's light, as it's calculated here, wasn't checked against measurement.", "Where Ti has a partly filled d or f shell, its levels are less sure, since its starting structures and spins come from semilocal functionals, and a hybrid too can misplace such a shell. At a charge of −1 the extra electrons spread widely from each of the search's usual starting structures that settled in PBEsol, whose conduction band lies too low. So three distorted starting structures were relaxed again at a k-point where that band lies 1.28 eV higher. None gave a settled structure with those electrons localised in the gap. A DX centre isn't ruled out."]}, "run_times": ["HSE06 single point, with a search for lower states, in our DFT code (72 atoms): 183 s on 8 vCPUs (AMD EPYC).", "HSE06 relaxation, with a search for lower states, in our DFT code (72 atoms): 93 s on 8 vCPUs (AMD EPYC).", "HSE06 band edges of the host in our DFT code (4 atoms): 6 s on 16 vCPUs (AMD EPYC).", "HSE06 relaxation of the host's own cell in our DFT code (4 atoms): 14 s on 8 vCPUs (Intel Xeon).", "HSE06 band edges of the host in our DFT code (4 atoms): 13 s on 8 vCPUs (AMD EPYC).", "HSE06 relaxation, with a search for lower states, in our DFT code, 3 runs (72 atoms): 24 to 28 s each on one H200.", "DD-RSH-CAM single point, with a search for lower states, in our DFT code (72 atoms): 326 s on 8 vCPUs (AMD EPYC).", "DD-RSH-CAM relaxation, with a search for lower states, in our DFT code (72 atoms): 157 s on 8 vCPUs (AMD EPYC).", "DD-RSH-CAM band edges of the host in our DFT code (4 atoms): 7 s on 16 vCPUs (AMD EPYC).", "DD-RSH-CAM relaxation of the host's own cell in our DFT code (4 atoms): 15 s on 8 vCPUs (AMD EPYC).", "DD-RSH-CAM band edges of the host in our DFT code (4 atoms): 21 s on 8 vCPUs (Intel Xeon).", "DD-RSH-CAM relaxation, with a search for lower states, in our DFT code, 3 runs (72 atoms): 26 to 41 s each on one H200.", "HSE06 single point, with a search for lower states, in our DFT code (72 atoms): 10 s on one H200.", "DD-RSH-CAM single point, with a search for lower states, in our DFT code (72 atoms): 11 s on one H200.", "HSE06 single point of a reference in our DFT code, 2 runs (2 to 4 atoms): 38 to 49 s each on 8 vCPUs (AMD EPYC, Intel Xeon).", "r²SCAN single point, with a search for lower states, in our DFT code, 3 runs (72 atoms): 39 to 107 s each on 8 vCPUs (AMD EPYC, Intel Xeon).", "r²SCAN single point of a reference in our DFT code, 2 runs (2 to 4 atoms): 4 to 10 s each on 8 vCPUs (AMD EPYC)."]}